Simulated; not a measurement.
{"formula": "MnTaO3F", "space_group": "P-1", "property": "orbital make-up of the electronic states", "method": {"name": "r²SCAN+U (U = 1.7 eV on Mn), with Löwdin's projections of the states", "program": "our DFT code", "known_error": "In our tests on eleven compounds of Cr to Ni, VASP's U, which acts on other orbitals than our DFT code's, gave the d states 1 to 9 points more of the valence edge, in one made the lowest empty state another band's, and moved the d states' centre up by up to 0.4 eV and the anion's p down by up to 0.6 in the five where those were compared, while another choice of orbitals often changes a share by 10 to 60% of itself."}, "notes": ["Our DFT code projects the states on free atoms' orbitals, made orthogonal by Löwdin's method, and our own script averages over energy, so counts and shares are approximate.", "A shell's centre is the mean energy of the middle 80% of its filled states, over all its element's atoms, and its marks are the means around their 10% and 90% points. Its count includes its share of the bonds, so a formally empty shell has one too.", "What a shell has below the lowest energy that is counted, as in the 2s bands of N, O and F, is left out, so its count can be short.", "Energies are from the valence-band top, and states are counted down to −12 eV. A shell may have gaps between its marks, so its centre is a mean and needn't be a level. Weight in a distant band can pull a mark far out, and the centre too.", "The U lowers the filled states of the shell that it acts on and raises the empty ones, so these figures depend on its size.", "The shares of the highest filled and the lowest empty state are means over any states that are degenerate with them. Those within 0.3 eV can differ, since a flatter band nearby can outweigh that state.", "The rest of the states lies in shells that aren't named, such as most elements' outer s, or in no orbital, as between the atoms. Most metals' empty p shells aren't projected on, so their neighbours' counts and shares take in part of that weight.", "These states are calculated without spin–orbit coupling, which would split Ta 5d.", "The remaining notes are on the crystal's structure and ground state.", "In our tests on oxides of divalent Mn or Ni, the gap in r²SCAN with a U was mostly too narrow, by up to 1.8 eV.", "r²SCAN+U can choose the wrong magnetic order, or give one to a crystal that really has none."], "values": {"filled_shells": {"Mn 3d": {"electrons_per_atom": 5.1, "centre_eV": -2.38, "lower_mark_eV": -4.8, "upper_mark_eV": -0.6}, "Ta 5d": {"electrons_per_atom": 2.4, "centre_eV": -4.83, "lower_mark_eV": -6.4, "upper_mark_eV": -2.4}, "O 2p": {"electrons_per_atom": 5.0, "centre_eV": -3.59, "lower_mark_eV": -6.0, "upper_mark_eV": -1.8}, "F 2p": {"electrons_per_atom": 5.7, "centre_eV": -4.91, "lower_mark_eV": -6.3, "upper_mark_eV": -2.9}}, "shares_within_0.3_eV_of_the_valence_band_top_percent": {"Mn 3d": 55, "O 2p": 31, "F 2p": 4, "Ta 5d": 4, "the rest": 7}, "shares_within_0.3_eV_of_the_conduction_band_bottom_percent": {"Ta 5d": 75, "O 2p": 13, "Mn 3d": 7, "F 2p": 2, "the rest": 3}, "shares_of_the_highest_filled_state_percent": {"Mn 3d": 52, "O 2p": 35, "F 2p": 5, "Ta 5d": 3, "the rest": 5}, "shares_of_the_lowest_empty_state_percent": {"Ta 5d": 76, "O 2p": 11, "Mn 3d": 8, "F 2p": 2, "the rest": 3}}, "structure": {"cell": {"a": 3.722, "b": 6.509, "c": 6.86, "alpha": 68.96, "beta": 89.99, "gamma": 90.02}, "sites": [["Mn", "2i", 0.2467, 0.3648, 0.2012], ["Ta", "2i", 0.2505, 0.1624, 0.7851], ["O", "2i", 0.2508, 0.4021, 0.8818], ["O", "2i", 0.2496, 0.9231, 0.1381], ["O", "2i", 0.2504, 0.2995, 0.509], ["F", "2i", 0.2506, 0.849, 0.7606]], "relaxed_in": "r²SCAN+U (U = 1.7 eV on Mn)", "starting_structure": "a calculated one from the Open Quantum Materials Database"}, "ground_state": {"method": "r²SCAN+U", "program": "our DFT code", "energy_above_hull_meV_per_atom": 44, "magnetic_order": "antiferromagnetic"}, "notes_on_the_results": {"notes": ["The remaining notes are on the crystal's structure and ground state.", "The crystal's structure is within 0.1 Å of space group P2_1/m."]}, "run_times": {"this_property": ["Our DFT code, r²SCAN+U single point with density of states (24 atoms, 4×4×4 k-mesh, 9×9×9 k-mesh for the density of states, spin-polarised): 2.2 min on 16 vCPUs (AMD EPYC)."]}}